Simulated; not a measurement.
{"formula": "WMn3Ni12", "space_group": "P4/mmm", "property": "magnetic ground state among collinear orders", "method": {"name": "r²SCAN", "program": "dft", "known_error": "On metals of V to Ni other than oxides and halides in our tests, it told rightly whether a magnet has a net moment or is an antiferromagnet in 82 of 96, made strong magnets' net moments 14% too large on average, and gave moments to 13 of 22 that have no magnetic order. Its competing phases and elements may have used any of our builds. Put on one zero, their energies agreed within 0.13 meV per atom in nine of ten, but about one magnetic run in fifty ended in another state."}, "notes": ["The moments are spins alone, and a site's is that within a sphere whose radius is about 0.4 of its atom's shortest bond.", "A label such as Mn1 counts that element's sites, in the structure's order.", "The values with spin–orbit coupling rest on a further run, with no atom moved and the spins started along c. All the others leave it out.", "Plain r²SCAN's moments in the antiferromagnetic metals that we tested were about right where the measured ones are large, but 1 to 2 μB too high where those are about 2 μB or less. Plain r²SCAN also gives moments, small or large, to many metals that have no magnetic order."], "caution": "Some of these results are doubtful; see the notes after them.", "structure": {"cell": {"a": 3.565, "c": 14.256}, "sites": [["W", "1a", 0, 0, 0], ["Mn", "1b", 0, 0, 0.5], ["Mn", "2g", 0, 0, 0.2548], ["Ni", "1c", 0.5, 0.5, 0], ["Ni", "1d", 0.5, 0.5, 0.5], ["Ni", "2h", 0.5, 0.5, 0.2495], ["Ni", "4i", 0, 0.5, 0.1246], ["Ni", "4i", 0, 0.5, 0.3762]], "relaxed_in": "r²SCAN", "starting_structure": "a calculated one from the Alexandria database"}, "values": {"magnetic_order": "antiferromagnetic", "kind_of_order_is_decided_in_this_method": false, "net_moment_μB_per_formula_unit": 0.0, "site_moments_μB": {"Mn1": [3.58, -3.58], "Mn2": [3.65, -3.65], "Ni2": [0.74, -0.74], "Ni3": [0.74, -0.74], "Ni4": [0.4, -0.4], "Ni5": [0.76, -0.76]}, "with_spin_orbit": {"sizes_of_spin_moments_μB": {"Mn": 3.62, "Ni": {"from": 0.0, "to": 0.76}}}, "without_it_on_the_same_k_points": {"sizes_of_spin_moments_μB": {"Mn": 3.63, "Ni": {"from": 0.0, "to": 0.77}}}, "list_of_orders": [{"order": "the ground state's order (spins opposed in none of the Mn1–Mn2 pairs at 3.50 Å, none of the Mn1–Mn1 pairs at 3.56 Å and all of the Mn2–Mn2 pairs at 7.26 Å)", "energy_meV_per_magnetic_atom": -1.8}, {"order": "parallel spins", "energy_meV_per_magnetic_atom": 0}, {"order": "spins opposed in half of the Mn1–Mn2 pairs at 3.50 Å, none of the Mn1–Mn1 pairs at 3.56 Å and all of the Mn2–Mn2 pairs at 7.26 Å", "energy_meV_per_magnetic_atom": 33}, {"order": "spins opposed in all of the Mn1–Mn2 pairs at 3.50 Å, none of the Mn1–Mn1 pairs at 3.56 Å and all of the Mn2–Mn2 pairs at 7.26 Å", "energy_meV_per_magnetic_atom": 75}]}, "ground_state": {"method": "r²SCAN", "program": "dft", "energy_above_hull_meV_per_atom": 14}, "notes_on_the_results": {"notes": ["By their coarse meshes of k-points, the list's energies can be several meV off.", "The magnetic order is undecided, since the lowest states are too close to rank with confidence. One of them has a net moment of 16.9 μB per formula unit, and the values are for another. Spins are parallel out to 6.99 Å, and opposed in all of the Ni3–Ni3 pairs at 7.11 Å and in none of the Mn1–Mn1 pairs at 7.13 Å. That leaves out the Ni atoms with smaller moments.", "This is the lowest state found from 16 collinear starts. The list's distances and energies, per magnetic atom, are from rougher runs with fewer k-points, on the structure relaxed from parallel spins. With the full k-points, and relaxed only where that promised a gain, this state lies 1.9 meV per magnetic atom below parallel spins. Relaxing this order promised next to no gain, so its structure is the one to which the parallel start relaxed. The list leaves out further states, from +47 up. The atoms that count as magnetic here are all of the Mn and 7/12 of the Ni."]}}